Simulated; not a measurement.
{"formula": "NaZn2GaS4", "space_group": "I-42m", "property": "effective masses", "method": {"name": "r²SCAN without spin–orbit coupling or phonons, as the bare bands' conductivity masses, averaged over each edge's carriers at 300 K", "program": "The DFT code and BoltzTraP2 26.3.1", "known_error": "In our tests against HSE06 with spin–orbit coupling, r²SCAN's mean masses were 8% off for the electrons of 12 semiconductors and 13% off for the holes of nine, which were mostly too light."}, "notes": ["A carrier's mass is the harmonic mean over directions.", "The distance to the next band is the least at one k-point, among the states within 0.1 eV of the edge.", "The remaining notes are on the crystal's structure and ground state.", "The gap in r²SCAN is typically 20 to 30% too narrow, by our tests."], "structure": {"cell": {"a": 5.712, "c": 10.401}, "sites": [["Na", "2a", 0, 0, 0], ["Zn", "4d", 0, 0.5, 0.25], ["Ga", "2b", 0, 0, 0.5], ["S", "8i", 0.2237, 0.2237, 0.3668]], "relaxed_in": "r²SCAN", "starting_structure": "a calculated one from the Alexandria database"}, "values": {"electron_mass_mₑ": 0.23, "electron_masses_by_direction_mₑ": {"in the ab plane": 0.23, "along c": 0.24}, "electron_density_of_states_mass_mₑ": 0.23, "effective_density_of_conduction_states_at_300_K_per_cm3": 2.7e+18, "conduction_bottom_at": "Γ", "distance_to_the_next_conduction_band_eV": 1.11, "hole_mass_mₑ": 1.1, "hole_masses_by_direction_mₑ": {"in the ab plane": 1.2, "along c": 0.92}, "hole_density_of_states_mass_mₑ": 1.2, "effective_density_of_valence_states_at_300_K_per_cm3": 3.3e+19, "valence_top_at": "Γ", "distance_to_the_next_valence_band_eV": 0.05}, "ground_state": {"method": "r²SCAN", "program": "dft", "energy_above_hull_meV_per_atom": 48, "magnetic_order": "none"}, "run_times": {"this_property": ["r²SCAN single point with band energies, 2 runs (8 atoms, 75 k-points): 16 s (bands at 38 k-points) and 19 s (bands at 57 k-points) on 4 vCPUs (Intel Xeon).", "r²SCAN single point with band energies, 4 runs (8 atoms, 75 k-points): from 8 s (bands at 185 k-points) to 15 s (bands at 320 k-points) on 16 vCPUs (Intel Xeon), summing to 41 s.", "BoltzTraP2, band interpolation and Boltzmann transport (8 atoms, 4 bands, 511 irreducible k-points): 14 s on 4 vCPUs (AMD EPYC).", "Together these used 14 vCPU-minutes."]}}